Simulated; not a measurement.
{"material": "amorphous Ga₀.₉Ta₀.₁O₁.₆ on GaN", "family": "amorphous insulators on GaN and silicon carbide", "design": {"channel": "GaN", "host": "Ga", "guest": "Ta", "share": 0.1, "nitrogen": 0}, "what": "one cell of amorphous Ga₀.₉Ta₀.₁O₁.₆", "formula": "Ga41Ta5O74", "method": "Quenched from the melt with the learned potential PET-MAD, which also gave the vibrations, and relaxed with its cell in r²SCAN (our DFT code). The gap with vibrations is from one snapshot, so its difference from the gap at rest is noisy. A gap is at Γ. It passes over one filled level for every 20 anions, and up to as many empty ones that are spread over fewer than ten atoms. The optical permittivity is from r²SCAN in VASP.", "check_against_measurements": {"summary": "Barriers for holes were compared with 18 photoemission values from three groups, mostly of simple oxides on GaN. A change of insulator within one group's values was 0.63 eV off, against 1.03 eV for predicting no change, but among the metal oxides alone it was hardly better than predicting no change. Barriers for electrons failed the same check (1.6 eV off, no better than no change), and oxynitrides, the interface's own dipole and the other properties are unchecked.", "properties": {"barrier for holes": {"bar": "missed, with an error in a change of 0.63 eV, where 0.5 was allowed and predicting no change gives 1.03", "least_change_taken_as_resolved": "0.65 eV"}}, "failed": {"barrier for electrons": "an error in a change of 1.63 eV, against a bar of 0.50 and 1.60 for predicting no change"}}, "known_limit": "Against 12 measured cases on GaN and SiC, ten of this method's conduction edges were within about 0.8 eV, as often high as low. MgO's was about 3 eV too low, and that of an oxide of Al and Ti 1.5 eV too high. So a change in the barrier for electrons between insulators was no better than predicting none.", "caveats": ["By our own rule, a cell is partly crystallised if its cations' strongest Bragg peak is over half a perfect crystal's. Glassy ones have 0.15 to 0.4 of it, and some lie between.", "The hybrid's gaps of these glasses can miss those of real films by about 2 eV either way. Silica's is 9.9 eV against a measured 8.9 (Afanas'ev and Stesmans, 2000), and MgO's barriers on GaN are 2.3 eV for holes and 0.1 for electrons, against a measured 1.2 and 2.8 (Supardan and colleagues, 2019)."], "quench_ps": 15.0, "partly_crystallised": false, "density_g_cm3": 5.367, "optical_permittivity_zz": 3.472, "gap_ev": {"r2scan": 2.936, "hse06": 4.06, "dielectric_dependent_pbe0": 5.177, "dielectric_dependent_pbe0_with_vibrations": 4.972}, "cations": {"Ga": {"anions_around": 4.463, "median_bond_angstrom": 1.879}, "Ta": {"anions_around": 5.6, "median_bond_angstrom": 1.978}}, "largest_force_left_ev_angstrom": 0.043, "structure_from_learned_potential": {"lattice_angstrom": [[11.531, 0.0, 0.0], [0.0, 11.531, 0.0], [0.0, 0.0, 11.531]], "sites_fractional": [["O", 0.6473, 0.2222, 0.25], ["O", 0.6476, 0.5473, 0.5396], ["O", 0.8687, 0.3025, 0.1818], ["O", 0.831, 0.1609, 0.4023], ["Ga", 0.2202, 0.1879, 0.5464], ["O", 0.232, 0.1231, 0.9159], ["Ga", 0.8078, 0.372, 0.705], ["O", 0.4077, 0.6664, 0.1497], ["Ga", 0.7985, 0.1706, 0.2436], ["O", 0.5169, 0.6464, 0.3767], ["O", 0.6509, 0.3905, 0.7258], ["O", 0.8265, 0.0484, 0.1455], ["Ga", 0.712, 0.6024, 0.0899], ["O", 0.8535, 0.032, 0.7857], ["Ga", 0.898, 0.7983, 0.4698], ["O", 0.6309, 0.2892, 0.5027], ["Ga", 0.2781, 0.572, 0.164], ["Ga", 0.1496, 0.1485, 0.2687], ["Ga", 0.537, 0.2614, 0.644], ["Ga", 0.8321, 0.5968, 0.8159], ["Ta", 0.8187, 0.0547, 0.9413], ["O", 0.9047, 0.4121, 0.4298], ["Ga", 0.1815, 0.6342, 0.5426], ["Ga", 0.7182, 0.1538, 0.5256], ["O", 0.4344, 0.2375, 0.0354], ["Ga", 0.6765, 0.7855, 0.6542], ["Ga", 0.1005, 0.4315, 0.3456], ["O", 0.6419, 0.1276, 0.6654], ["Ga", 0.543, 0.271, 0.1351], ["O", 0.8846, 0.209, 0.9638], ["O", 0.6874, 0.6766, 0.2276], ["Ga", 0.3656, 0.905, 0.9313], ["O", 0.8305, 0.4968, 0.1051], ["O", 0.2033, 0.8785, 0.9531], ["O", 0.4646, 0.6711, 0.6357], ["O", 0.6631, 0.0824, 0.9178], ["Ga", 0.9443, 0.2606, 0.4717], ["Ga", 0.2047, 0.7179, 0.9719], ["O", 0.6096, 0.0429, 0.4442], ["O", 0.0019, 0.5272, 0.2513], ["O", 0.1687, 0.0789, 0.1215], ["O", 0.5827, 0.519, 0.0444], ["Ga", 0.9154, 0.931, 0.6848], ["Ga", 0.4452, 0.7392, 0.4899], ["O", 0.9394, 0.7934, 0.1388], ["O", 0.0343, 0.6868, 0.5942], ["O", 0.2671, 0.2439, 0.2096], ["O", 0.3617, 0.7404, 0.9077], ["O", 0.834, 0.4345, 0.8705], ["O", 0.1555, 0.6694, 0.1184], ["O", 0.4818, 0.3654, 0.2698], ["Ga", 0.3184, 0.1449, 0.7797], ["Ta", 0.4599, 0.6026, 0.9833], ["O", 0.6679, 0.3091, 0.0329], ["O", 0.4408, 0.0829, 0.2802], ["O", 0.0455, 0.7697, 0.3517], ["O", 0.6263, 0.876, 0.7754], ["O", 0.2445, 0.477, 0.2815], ["O", 0.8478, 0.253, 0.6108], ["Ta", 0.4254, 0.0558, 0.4382], ["Ga", 0.4093, 0.9432, 0.2066], ["Ga", 0.3097, 0.1515, 0.068], ["Ta", 0.5692, 0.5304, 0.6747], ["O", 0.1703, 0.6405, 0.84], ["Ga", 0.939, 0.5486, 0.5272], ["O", 0.0579, 0.1613, 0.5354], ["Ga", 0.6555, 0.9039, 0.3823], ["O", 0.8433, 0.6488, 0.4372], ["O", 0.4303, 0.1795, 0.5384], ["O", 0.1515, 0.9121, 0.4944], ["O", 0.5552, 0.7467, 0.0117], ["O", 0.4097, 0.8997, 0.484], ["O", 0.9761, 0.9622, 0.9737], ["O", 0.6833, 0.6447, 0.7521], ["O", 0.4678, 0.2018, 0.7787], ["O", 0.4171, 0.9884, 0.8104], ["Ga", 0.5313, 0.7153, 0.2323], ["Ga", 0.6148, 0.3424, 0.3582], ["Ga", 0.8608, 0.4432, 0.2686], ["Ga", 0.203, 0.8242, 0.3721], ["O", 0.5464, 0.8714, 0.2619], ["O", 0.2599, 0.5446, 0.6501], ["O", 0.2675, 0.3364, 0.4635], ["Ga", 0.026, 0.6823, 0.2193], ["Ga", 0.6618, 0.7972, 0.9098], ["O", 0.459, 0.5593, 0.8212], ["Ga", 0.3019, 0.3995, 0.6114], ["O", 0.92, 0.9547, 0.5256], ["Ga", 0.075, 0.7307, 0.746], ["O", 0.7727, 0.6745, 0.9592], ["O", 0.4595, 0.4104, 0.6232], ["O", 0.7071, 0.4663, 0.3166], ["Ga", 0.5632, 0.0604, 0.7931], ["Ga", 0.0437, 0.0231, 0.4565], ["O", 0.2794, 0.8681, 0.247], ["Ga", 0.9084, 0.9345, 0.2258], ["O", 0.0259, 0.0273, 0.2987], ["O", 0.3992, 0.9933, 0.0588], ["Ta", 0.8157, 0.3493, 0.0175], ["O", 0.2837, 0.7007, 0.4402], ["O", 0.8341, 0.7985, 0.6371], ["O", 0.2567, 0.0607, 0.6539], ["O", 0.061, 0.2756, 0.3346], ["Ga", 0.3311, 0.6545, 0.7519], ["O", 0.6286, 0.7937, 0.5009], ["O", 0.319, 0.5243, 0.0173], ["O", 0.2439, 0.2732, 0.6858], ["Ga", 0.683, 0.6115, 0.3943], ["O", 0.8811, 0.5131, 0.674], ["Ga", 0.3321, 0.341, 0.3144], ["Ga", 0.9074, 0.8039, 0.9794], ["O", 0.0938, 0.5117, 0.4821], ["O", 0.9468, 0.7142, 0.8482], ["O", 0.8102, 0.8764, 0.3432], ["Ga", 0.2033, 0.9167, 0.6451], ["O", 0.0642, 0.8949, 0.7326], ["O", 0.7727, 0.8911, 0.978], ["O", 0.2514, 0.1013, 0.4075], ["O", 0.2444, 0.768, 0.6719], ["Ga", 0.1249, 0.0151, 0.9825]]}, "structure_after_r2scan": {"lattice_angstrom": [[11.579, -0.123, 0.09], [-0.123, 11.702, -0.152], [0.09, -0.152, 11.301]], "sites_fractional": [["O", 0.6487, 0.2218, 0.2492], ["O", 0.6391, 0.548, 0.5281], ["O", 0.869, 0.303, 0.1787], ["O", 0.8295, 0.1589, 0.4018], ["Ga", 0.2161, 0.1908, 0.5477], ["O", 0.2313, 0.1247, 0.918], ["Ga", 0.8022, 0.3755, 0.7025], ["O", 0.4032, 0.6642, 0.1529], ["Ga", 0.7988, 0.1726, 0.2424], ["O", 0.5187, 0.6566, 0.3666], ["O", 0.6456, 0.3964, 0.7218], ["O", 0.8289, 0.0482, 0.1459], ["Ga", 0.7137, 0.592, 0.0864], ["O", 0.8494, 0.0219, 0.786], ["Ga", 0.8943, 0.7974, 0.4629], ["O", 0.6327, 0.2905, 0.5032], ["Ga", 0.275, 0.5696, 0.1656], ["Ga", 0.1506, 0.1451, 0.2709], ["Ga", 0.5361, 0.2705, 0.6471], ["Ga", 0.8331, 0.5973, 0.8124], ["Ta", 0.8167, 0.0495, 0.9447], ["O", 0.9023, 0.4089, 0.4264], ["Ga", 0.1814, 0.628, 0.537], ["Ga", 0.7157, 0.1579, 0.5291], ["O", 0.4408, 0.226, 0.0333], ["Ga", 0.6766, 0.782, 0.6584], ["Ga", 0.0955, 0.4276, 0.3381], ["O", 0.6392, 0.141, 0.6749], ["Ga", 0.5462, 0.2677, 0.1343], ["O", 0.8825, 0.2037, 0.9603], ["O", 0.6926, 0.675, 0.2233], ["Ga", 0.3707, 0.9074, 0.9241], ["O", 0.8326, 0.4935, 0.101], ["O", 0.207, 0.8819, 0.9464], ["O", 0.4641, 0.672, 0.6317], ["O", 0.6619, 0.0804, 0.9269], ["Ga", 0.9435, 0.2594, 0.4697], ["Ga", 0.2091, 0.7278, 0.978], ["O", 0.6076, 0.0446, 0.4505], ["O", 0.002, 0.5268, 0.2478], ["O", 0.1736, 0.069, 0.1249], ["O", 0.5805, 0.5163, 0.0379], ["Ga", 0.9183, 0.9218, 0.6863], ["Ga", 0.4468, 0.7433, 0.4864], ["O", 0.9442, 0.7938, 0.1387], ["O", 0.04, 0.6819, 0.5969], ["O", 0.2678, 0.2413, 0.2086], ["O", 0.3677, 0.7434, 0.9159], ["O", 0.8332, 0.4331, 0.8667], ["O", 0.1578, 0.6683, 0.1207], ["O", 0.4829, 0.3614, 0.2709], ["Ga", 0.3135, 0.1556, 0.7799], ["Ta", 0.4573, 0.5993, 0.9863], ["O", 0.6695, 0.3095, 0.029], ["O", 0.4423, 0.0819, 0.2838], ["O", 0.0442, 0.7675, 0.3546], ["O", 0.6208, 0.8579, 0.7876], ["O", 0.2424, 0.4709, 0.2798], ["O", 0.8459, 0.2549, 0.6109], ["Ta", 0.4236, 0.0564, 0.4436], ["Ga", 0.4126, 0.942, 0.2072], ["Ga", 0.3132, 0.1453, 0.0707], ["Ta", 0.5661, 0.5347, 0.6702], ["O", 0.1741, 0.6459, 0.8447], ["Ga", 0.938, 0.5507, 0.5225], ["O", 0.055, 0.1628, 0.5362], ["Ga", 0.6541, 0.9069, 0.3865], ["O", 0.8429, 0.6465, 0.4316], ["O", 0.4312, 0.1831, 0.5419], ["O", 0.1529, 0.9133, 0.4961], ["O", 0.5588, 0.7406, 0.0318], ["O", 0.4084, 0.9008, 0.4852], ["O", 0.9767, 0.9617, 0.974], ["O", 0.685, 0.6369, 0.7471], ["O", 0.4615, 0.2165, 0.7863], ["O", 0.4212, 0.9968, 0.8066], ["Ga", 0.5388, 0.7227, 0.2168], ["Ga", 0.6156, 0.3439, 0.3589], ["Ga", 0.8597, 0.4437, 0.2664], ["Ga", 0.2031, 0.8225, 0.3722], ["O", 0.5508, 0.8757, 0.2596], ["O", 0.2592, 0.5476, 0.648], ["O", 0.2664, 0.3348, 0.466], ["Ga", 0.0238, 0.6813, 0.2181], ["Ga", 0.662, 0.7913, 0.9218], ["O", 0.4538, 0.5646, 0.818], ["Ga", 0.2994, 0.4022, 0.6151], ["O", 0.9219, 0.9503, 0.5263], ["Ga", 0.0822, 0.733, 0.7482], ["O", 0.7721, 0.6713, 0.9579], ["O", 0.4561, 0.4116, 0.6222], ["O", 0.7054, 0.4661, 0.3098], ["Ga", 0.5561, 0.0861, 0.8069], ["Ga", 0.0463, 0.0212, 0.4605], ["O", 0.2802, 0.8686, 0.2453], ["Ga", 0.908, 0.936, 0.2253], ["O", 0.026, 0.0248, 0.3002], ["O", 0.4025, 0.9914, 0.058], ["Ta", 0.8184, 0.3454, 0.0119], ["O", 0.2825, 0.7016, 0.4372], ["O", 0.8344, 0.7922, 0.6352], ["O", 0.2562, 0.0652, 0.6533], ["O", 0.0599, 0.2723, 0.3324], ["Ga", 0.3318, 0.6594, 0.751], ["O", 0.6276, 0.7995, 0.505], ["O", 0.3222, 0.5133, 0.0193], ["O", 0.2404, 0.2776, 0.6909], ["Ga", 0.6798, 0.6131, 0.3843], ["O", 0.8772, 0.5145, 0.6692], ["Ga", 0.3315, 0.3414, 0.3144], ["Ga", 0.9089, 0.8049, 0.979], ["O", 0.0911, 0.5073, 0.4788], ["O", 0.9492, 0.7142, 0.8471], ["O", 0.8072, 0.8763, 0.3415], ["Ga", 0.2071, 0.9192, 0.6478], ["O", 0.0661, 0.8947, 0.7352], ["O", 0.7737, 0.8879, 0.9852], ["O", 0.2498, 0.1018, 0.408], ["O", 0.2496, 0.7756, 0.6788], ["Ga", 0.1258, 0.0133, 0.9807]]}, "run_times": ["r²SCAN and HSE06 on the channel's crystal in our DFT code (4 atoms): 11 s on 16 vCPUs (Intel Xeon).", "melt, quench and vibrations of the glass with PET-MAD, 6 runs (120 atoms): 2,611 to 5,065 s each on 4 vCPUs (AMD EPYC).", "r²SCAN relaxation of the glass in our DFT code, 6 runs (120 atoms): 136 to 478 s each on 16 vCPUs (AMD EPYC, Intel Xeon).", "levels of the glass in our DFT code, once with HSE06 and twice with dielectric-dependent PBE0, 6 runs (120 atoms): 366 to 683 s each on 16 vCPUs (AMD EPYC).", "melt and quench of the insulator on the channel with PET-MAD, 10 runs (302 atoms): 941 to 3,780 s each on 16 vCPUs (AMD EPYC, Intel Xeon).", "r²SCAN relaxation of the stack in our DFT code, 10 runs (392 atoms): 426 to 1,623 s each on 16 vCPUs (AMD EPYC, Intel Xeon)."]}